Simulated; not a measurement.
{"formula": "Y6GaTe3Se2", "space_group": "C2/m", "property": "orbital make-up of the electronic states", "method": {"name": "r²SCAN+rVV10, with Löwdin's projections of the states", "program": "our DFT code", "known_error": "In our tests on 61 crystals, our DFT code and VASP agreed within 0.05 eV on a centre and 1 point on a share nine times in ten, but another choice of orbitals often changes a share by 10 to 60% of itself, and typically moves a centre by 0.1 eV, or by 0.3 for an early metal's d and 0.7 for a metal's p."}, "notes": ["Our DFT code projects the states on free atoms' orbitals, made orthogonal by Löwdin's method, and our own script averages over energy, so counts and shares are approximate.", "A shell's centre is the mean energy of the middle 80% of its filled states, over all its element's atoms, and its marks are the means around their 10% and 90% points. Its count includes its share of the bonds, so a formally empty shell has one too.", "Energies are from the Fermi level, and states are counted down to −17 eV. A shell may have gaps between its marks, so its centre is a mean and needn't be a level. Weight in a distant band can pull a mark far out, and the centre too.", "Densities of states are of both spins, and are converged to about 5%, except beside narrow peaks and in dips. Those at the Fermi level are averaged over about 0.1 eV, so beside a steep edge they take in its tail.", "The rest of the states lies in shells that aren't named, such as most elements' outer s, or in no orbital, as between the atoms. Most metals' empty p shells aren't projected on, so their neighbours' counts and shares take in part of that weight.", "The d shell of Y is wide enough to take in part of the neighbours' states, so its weight in the filled states and at the Fermi level can be too high.", "These states are calculated without spin–orbit coupling, which would split Se 4p and Te 5p."], "values": {"filled_shells": {"Y 4d": {"electrons_per_atom": 2.1, "centre_eV": -3.21, "lower_mark_eV": null, "upper_mark_eV": -0.4}, "Ga 4s": {"electrons_per_atom": 1.2, "centre_eV": -6.41, "lower_mark_eV": -6.8, "upper_mark_eV": -4.8}, "Ga 4p": {"electrons_per_atom": 2.6, "centre_eV": -1.51, "lower_mark_eV": -3.6, "upper_mark_eV": -1.0}, "Te 5s": {"electrons_per_atom": 1.6, "centre_eV": -12.61, "lower_mark_eV": -12.9, "upper_mark_eV": -12.2}, "Te 5p": {"electrons_per_atom": 4.6, "centre_eV": -4.22, "lower_mark_eV": -5.6, "upper_mark_eV": -3.1}, "Se 4p": {"electrons_per_atom": 4.6, "centre_eV": -5.05, "lower_mark_eV": -5.9, "upper_mark_eV": -4.0}}, "states_at_the_fermi_level_per_eV_per_atom": 0.39, "mean_states_per_eV_per_atom_in_ranges_from_the_fermi_level": {"−1.5 to 0 eV": 0.36, "−0.3 to 0 eV": 0.36, "0 to 0.3 eV": 0.41, "0 to 1.5 eV": 0.58}, "shares_at_the_fermi_level_percent": {"Y 4d": 83, "Te 5p": 5, "Ga 4p": 4, "Se 4p": 2, "the rest": 6}, "states_at_the_fermi_level_per_eV_per_atom_of_its_element": {"Y 4d": 0.65, "Ga 4s": 0.005, "Ga 4p": 0.17, "Te 5s": 0.004, "Te 5p": 0.086, "Se 4p": 0.052}}, "structure": {"cell": {"a": 7.266, "b": 12.574, "c": 7.432, "beta": 108.93}, "sites": [["Y", "4i", 0.2488, 0, 0.7771], ["Y", "8j", 0.2353, 0.1619, 0.2208], ["Ga", "2a", 0, 0, 0], ["Te", "2d", 0, 0.5, 0.5], ["Te", "4h", 0, 0.1701, 0.5], ["Se", "4g", 0, 0.3341, 0]], "relaxed_in": "r²SCAN+rVV10", "starting_structure": "a calculated one from the Alexandria database"}, "ground_state": {"method": "r²SCAN+rVV10", "program": "our DFT code", "energy_above_hull_meV_per_atom": 0, "magnetic_order": "none"}, "notes_on_the_results": {"notes": ["Part of Y 4d lies far down, among the s bands, which pull its lower mark down to −8.8 eV, so that isn't given as a value.", "Within 1.5 eV of the Fermi level the density of states, per eV and atom and averaged over about 0.1 eV, is highest (0.97) at −1.45 eV. It stays above half of that from −1.73 to −1.23 eV, which reaches beyond those 1.5 eV. Within 1.5 eV of the Fermi level it is lowest (0.16) at −0.80 eV."]}, "run_times": {"this_property": ["Our DFT code, r²SCAN+rVV10 single point with density of states (12 atoms, 180 k-points, 1,210-point k-mesh for the density of states): 68 s on 16 vCPUs (AMD EPYC)."]}}